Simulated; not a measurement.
{"formula": "Ba4Ag3Ge20", "space_group": "Pm-3n", "property": "sound speeds, the Debye temperature, and rough estimates of the thermal conductivity", "method": {"name": "Christoffel's equation for sound, starting from the crystal as relaxed in MS2", "program": "VASP 6.6.1", "in_general": "The elastic constants, from strained cells in the ground state's own method, give the speeds and the Debye temperature. Cahill's model gives the conductivity of a glass, and Slack's formula a rough one for the crystal, with no scattering calculated and the anharmonicity guessed from Poisson's ratio. In our test on 51 measured crystals, with r²SCAN's elastic constants, Slack's was typically off by a factor of 2.6, either way. The ground state's own program gives the stresses. Our own scripts fit the elastic constants to them, and apply the published formulas."}, "values": {"longitudinal_sound_speed_of_a_polycrystal_in_km/s": null, "shear_sound_speed_of_a_polycrystal_in_km/s": null, "Debye_mean_of_the_sound_speeds_in_km/s": null, "highest_sound_speed_in_any_direction_in_km/s": null, "lowest_sound_speed_in_any_direction_in_km/s": null, "acoustic_impedance_of_a_polycrystal_in_MRayl": null, "Debye_temperature_from_the_elastic_constants_in_K": null, "least_lattice_thermal_conductivity_at_300_K_by_Cahill's_model_in_W/(m_K)": null, "lattice_thermal_conductivity_at_300_K_by_Slack's_formula_in_W/(m_K)": null}, "structure": {"cell": {"a": 10.782}, "sites": [["Ba", "2a", 0, 0, 0], ["Ba", "6c", 0.25, 0, 0.5], ["Ag", "6d", 0.25, 0.5, 0], ["Ge", "16i", 0.1831, 0.1831, 0.1831], ["Ge", "24k", 0, 0.1157, 0.3076]], "relaxed_in": "MS2", "starting_structure": "a calculated one from the Materials Project"}, "notes_on_the_results": {"notes": ["Sound, from the elastic constants by VASP's MS2: not settled, since a strained cell's calculation failed."]}, "run_times": {"this_calculation": ["The learned potential PET-OMat, finite-difference Hessian to precondition DFT's relaxation (54 atoms): 17 s on 4 vCPUs (AMD EPYC).", "VASP, MS2 relaxation in a fixed cell for the elastic constants, unfinished (54 atoms, 6×6×6 k-mesh): 5.0 h on 32 vCPUs (AMD EPYC).", "Together these used 160 vCPU-hours."]}}